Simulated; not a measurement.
{"formula": "SrCuMnTe3", "space_group": "P2_1/m", "property": "band gap", "method": {"name": "HSE06, without phonons or spin–orbit coupling", "program": "dft", "known_error": "In our tests HSE06 left no gap in two magnets that are measured to have one of about 1 eV or more."}, "notes": ["The calculation keeps the crystal's symmetry, so it could miss a gap that needs orbitals or charges to order, or atoms to pair.", "The remaining notes are on the crystal's structure and ground state.", "r²SCAN+rVV10 can give a metal moments that are too large, or that the real one lacks, and can choose the wrong order."], "structure": {"cell": {"a": 8.686, "b": 4.173, "c": 9.348, "beta": 103.9}, "sites": [["Sr", "2e", 0.186, 0.25, 0.2484], ["Cu", "2e", 0.0654, 0.25, 0.5749], ["Mn", "2e", 0.6691, 0.25, 0.1492], ["Te", "2e", 0.1131, 0.25, 0.8687], ["Te", "2e", 0.5539, 0.25, 0.8433], ["Te", "2e", 0.7592, 0.25, 0.4604]], "relaxed_in": "r²SCAN+rVV10", "starting_structure": "a calculated one from the Alexandria database"}, "values": {"band_gap_eV": 0.0}, "ground_state": {"method": "r²SCAN+rVV10", "program": "dft", "energy_above_hull_meV_per_atom": 74, "band_gap_eV": 0.0, "band_gap_with_spin_orbit_eV": 0.0, "magnetic_order": "ferromagnetic"}, "notes_on_the_results": {"notes": ["Neither spin has a gap at the Fermi level in HSE06."]}, "run_times": {"this_property": ["HSE06 single point with band energies (12 atoms, 48 k-points, bands at 13 k-points, spin-polarised): 1.9 min on 16 vCPUs (AMD EPYC).", "HSE06 single point with band energies (12 atoms, 48 k-points, bands at 13 k-points, spin-polarised): 74 s on 32 vCPUs (AMD EPYC).", "PBEsol+U single point, 2 runs (12 atoms, 12 k-points, spin-polarised): 9 to 11 s each on 4 vCPUs (AMD EPYC).", "PBEsol+U search for the lowest filling of the orbitals (12 atoms, 12 k-points, spin-polarised, light settings): 12 s on 4 vCPUs (AMD EPYC).", "Together these used 72 vCPU-minutes."]}}